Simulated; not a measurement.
{"formula": "C11H22N2S4", "space_group": "P2_1", "property": "relaxed structure and formation energy", "method": {"name": "r²SCAN+rVV10", "program": "dft", "known_error": "On molecular and organic crystals with hydrogen in our tests, none with a Hubbard U, it put 14 formation energies 0.1 eV per atom below their measured enthalpies, and made volumes 5% too small, on average. Its competing phases and elements may have used any of our builds. Put on one zero, their energies agreed within 0.13 meV per atom in nine of ten, but about one magnetic run in fifty ended in another state."}, "notes": ["The hull is built from a list of measured and predicted phases of these elements, in the same method. Most of those were relaxed by a learned potential and then loosely by DFT, which in a few left the potential's cell as it was.", "The formation energy leaves out zero-point energy, which matters with so much hydrogen.", "The cohesive energy is relative to free atoms, and not to free molecules.", "An organic compound can lie far above the hull and still keep, since its bonds change only over high barriers.", "The groups are judged by their atoms' distances, and leave out bonds to metals.", "A label such as C1 counts that element's sites, in the structure's order.", "The formation energy is relative to graphite, H₂ molecules, N₂ molecules and orthorhombic S₈.", "Our list of phases has no other structure of this formula, so none was compared.", "In a crystal of molecules, the gap in r²SCAN+rVV10 was typically 35 to 45% narrower than by G₀W₀ in our tests."], "structure": {"cell": {"a": 9.356, "b": 7.345, "c": 11.011, "beta": 99.22}, "sites": [["C", "2a", 0.0492, 0, 0.0693], ["C", "2a", 0.092, 0.7245, 0.5655], ["C", "2a", 0.1688, 0.8351, 0.3446], ["C", "2a", 0.1954, 0.943, 0.1396], ["C", "2a", 0.2465, 0.153, 0.3167], ["C", "2a", 0.2662, 0.57, 0.7654], ["C", "2a", 0.3306, 0.2429, 0.7765], ["C", "2a", 0.3385, 0.4214, 0.0496], ["C", "2a", 0.4092, 0.1759, 0.352], ["C", "2a", 0.4251, 0.4519, 0.946], ["C", "2a", 0.4514, 0.2033, 0.703], ["H", "2a", 0.0025, 0.6877, 0.4937], ["H", "2a", 0.0354, 0.4128, 0.9048], ["H", "2a", 0.0233, 0.1411, 0.0886], ["H", "2a", 0.0485, 0.987, 0.9703], ["H", "2a", 0.0547, 0.7898, 0.6437], ["H", "2a", 0.1923, 0.1853, 0.3945], ["H", "2a", 0.2157, 0.7999, 0.1229], ["H", "2a", 0.2043, 0.2474, 0.2429], ["H", "2a", 0.2239, 0.218, 0.7224], ["H", "2a", 0.2573, 0.5276, 0.0507], ["H", "2a", 0.2831, 0.023, 0.1117], ["H", "2a", 0.2821, 0.2908, 0.0382], ["H", "2a", 0.3388, 0.1521, 0.856], ["H", "2a", 0.4105, 0.4203, 0.1379], ["H", "2a", 0.4331, 0.3157, 0.3824], ["H", "2a", 0.4533, 0.0848, 0.4269], ["H", "2a", 0.445, 0.061, 0.6744], ["H", "2a", 0.4417, 0.2885, 0.621], ["H", "2a", 0.4652, 0.1499, 0.2741], ["H", "2a", 0.4709, 0.5888, 0.9505], ["H", "2a", 0.4422, 0.7264, 0.2422], ["H", "2a", 0.5141, 0.3543, 0.9518], ["N", "2a", 0.2039, 0.9693, 0.2725], ["N", "2a", 0.3364, 0.4292, 0.825], ["S", "2a", 0.1056, 0.6317, 0.293], ["S", "2a", 0.1787, 0.5138, 0.615], ["S", "2a", 0.2003, 0.8922, 0.504], ["S", "2a", 0.2645, 0.7802, 0.8238]], "relaxed_in": "r²SCAN+rVV10", "before_relaxation": {"source": "a measured one from the Crystallography Open Database", "space_group": "P2_1", "cell": {"a": 9.755, "b": 7.43, "c": 11.255, "beta": 99.8}, "sites": [["C", "2a", 0.0526, 0, 0.0762], ["C", "2a", 0.0971, 0.7289, 0.5645], ["C", "2a", 0.1674, 0.8396, 0.3461], ["C", "2a", 0.1922, 0.9447, 0.146], ["C", "2a", 0.2441, 0.1537, 0.3193], ["C", "2a", 0.2689, 0.5737, 0.7604], ["C", "2a", 0.3273, 0.2488, 0.7696], ["C", "2a", 0.336, 0.4223, 0.0372], ["C", "2a", 0.4001, 0.1766, 0.3524], ["C", "2a", 0.4197, 0.4535, 0.938], ["C", "2a", 0.4448, 0.2087, 0.701], ["H", "2a", 0.0163, 0.701, 0.5042], ["H", "2a", 0.0192, 0.4292, 0.8979], ["H", "2a", 0.0368, 0.1251, 0.0905], ["H", "2a", 0.0514, 0.9809, 0.9917], ["H", "2a", 0.0634, 0.7813, 0.633], ["H", "2a", 0.2019, 0.1811, 0.3892], ["H", "2a", 0.2081, 0.8187, 0.1304], ["H", "2a", 0.2086, 0.2395, 0.2566], ["H", "2a", 0.2391, 0.2324, 0.7162], ["H", "2a", 0.2615, 0.5082, 0.0301], ["H", "2a", 0.2645, 0.0141, 0.1177], ["H", "2a", 0.2981, 0.3027, 0.0305], ["H", "2a", 0.3311, 0.1641, 0.8356], ["H", "2a", 0.395, 0.4361, 0.1141], ["H", "2a", 0.421, 0.298, 0.3786], ["H", "2a", 0.4357, 0.0948, 0.4162], ["H", "2a", 0.4379, 0.0863, 0.6735], ["H", "2a", 0.4385, 0.2881, 0.6331], ["H", "2a", 0.4426, 0.1516, 0.2832], ["H", "2a", 0.4589, 0.5737, 0.9458], ["H", "2a", 0.4676, 0.7263, 0.2468], ["H", "2a", 0.4961, 0.3683, 0.9466], ["N", "2a", 0.2025, 0.9716, 0.277], ["N", "2a", 0.3347, 0.4333, 0.8179], ["S", "2a", 0.1052, 0.6404, 0.2962], ["S", "2a", 0.1831, 0.5221, 0.6123], ["S", "2a", 0.1975, 0.8961, 0.503], ["S", "2a", 0.2692, 0.7802, 0.8187]]}}, "values": {"formation_energy_eV_per_atom": -0.112, "energy_above_hull_meV_per_atom": 116, "cohesive_energy_eV_per_atom": 4.17, "band_gap_eV": 3.22, "gap_is_direct": true, "least_direct_gap_eV": 3.22, "density_g_per_cm3": 1.38, "volume_Å3_per_atom": 9.58, "magnetic_order": "none", "covalent_groups_of_non_metals_per_formula_unit": {"C11H22N2S4": 1}, "dimensions_of_bonding": 0, "is_polar": true, "nearest_neighbours_Å": {"C–H": 1.09, "C–N": 1.34, "C–S": 1.67}, "neighbours": {"C1, C8, C9 and C11": "3 H at 1.09 Å and 1 C at 1.52 Å", "C2": "2 H at 1.09 Å (112° apart) and 2 S at 1.79 Å (S–C–S 117°)", "C3 and C6": "1 N at 1.34 Å and 2 S at 1.67 to 1.78 Å", "C4, C5, C7 and C10": "2 H at 1.09 Å (106 to 108° apart), 1 N at 1.46 to 1.47 Å and 1 C at 1.52 Å (N–C–C 112 to 113°)", "H1, H2, H3, H4, H5, H6, H7, H8, H9, H10, H11, H12, H13, H14, H15, H16, H17, H18, H19, H20, H21 and H22": "1 C at 1.09 Å", "N1 and N2": "3 C at 1.34 to 1.47 Å", "S1 and S4": "1 C at 1.67 Å", "S2 and S3": "2 C at 1.77 to 1.79 Å (101 to 102° apart)"}, "lowest_mixture_of_other_formulas": [{"formula": "CH4", "space_group": "I-43m", "share_of_atoms": 0.449, "formation_energy_eV_per_atom": -0.258, "structure_is_from": "the Materials Project"}, {"formula": "(NH4)2S5", "space_group": "P2_1/c", "share_of_atoms": 0.288, "formation_energy_eV_per_atom": -0.3, "structure_is_from": "the Materials Project"}, {"formula": "C", "share_of_atoms": 0.192}, {"formula": "(NH4)2S", "space_group": "Fm-3m", "share_of_atoms": 0.07, "formation_energy_eV_per_atom": -0.377, "structure_is_from": "OQMD"}], "energy_above_that_mixture_meV_per_atom": 116}, "measured": ["Measured at an unlisted temperature: a = 9.755 Å, b = 7.430 Å, c = 11.255 Å and β = 99.80° (Marzotto et al., Acta Crystallographica C, 1998; COD 2007481). The relaxed volume is 7.1% smaller. In the measured cell, the relaxed fractional coordinates put every atom but H within 0.14 Å of its measured place, and every H within 0.30 Å. A measured place of H is often rough, above all where it was found with X-rays, which hardly see H and put it too near the atom that it is bonded to."], "notes_on_the_results": {"notes": ["DFT reaches this structure both by itself and after a learned potential has taken the relaxation's first steps. No distortion of lower symmetry was looked for, except any that an order of spins or orbitals brings, so the crystal may be unstable against one.", "Its volume ends 7% smaller than in the measured structure from which it began. The calculation leaves out thermal and zero-point expansion.", "The strongest bonds, judged by their lengths, form separate C₁₁H₂₂N₂S₄ groups, and the shortest contact between those is H–H at 2.13 Å. Between atoms other than H it is C–S at 3.51 Å.", "No moments survive from a start with parallel spins.", "The band gap is direct, at the zone-boundary point k = (0.5, 0, −0.5). The valence bands are as high at the zone-boundary point k = (0, 0, 0.5), to within 0.01 eV. Here k is in the reciprocal axes of the conventional cell."]}, "run_times": {"relaxation_and_ground_state": ["The learned potential PET-MAD, first guess at the structure, which DFT may not use (78 atoms): 65 s on 4 vCPUs (AMD EPYC).", "r²SCAN+rVV10 single point, 2 runs (78 atoms, spin-polarised): 14 s (12 k-points) and 40 s (18 k-points) on 16 vCPUs.", "r²SCAN+rVV10 relaxation, 3 runs (78 atoms): from 18 s (12 k-points, 10 steps) to 55 s (60 k-points, 2 steps) on 16 vCPUs, summing to 99 s.", "r²SCAN+rVV10 single point with band energies, 2 runs (78 atoms, 18 k-points): 27 s (bands at 22 k-points) and 47 s (bands at 44 k-points) on 16 vCPUs.", "Together these used 65 vCPU-minutes."]}}